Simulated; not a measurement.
{"formula": "TiFeAs", "space_group": "P-62m", "property": "shifts of the vibrations at Γ with pressure", "method": {"name": "harmonic modes at Γ, from force constants by displacements in r²SCAN, in cells with 2% less and more volume, with the shape and atoms relaxed, in the same magnetic order", "program": "The DFT code, with our own scripts for the modes and their slopes", "known_error": "In our only test on a metal, Sb, the slope was nearly twice the measured one, while in 14 insulators without moments, half of 62 measured slopes, all under 10 cm⁻¹ per GPa, were met within 0.4."}, "notes": ["A Grüneisen parameter is −d ln ν/d ln V, and a slope is that times the frequency over the bulk modulus, both at zero pressure and 0 K.", "In our tests, two codes' Grüneisen parameters differed by up to 0.15 for lines above 170 cm⁻¹, and mostly by up to 0.4 for those from 90 to 150, and none under 90 was compared. For a line near 90 cm⁻¹ that pressure softens fast, they were −5.9 and −4.4.", "In our tests on 20 non-magnetic metals in r²SCAN, 1.5 times the k-points along each axis changed the highest line's Grüneisen parameter by 3% or less in 18, and by 10 and 14% in the other two.", "The magnetic order lowers the symmetry, and so splits some lines. Their means are given.", "The k-points can move a metal's low modes far: in our tests a denser mesh raised one by half in one metal, and made a large imaginary one real in another.", "The remaining notes are on the crystal's structure and ground state.", "r²SCAN puts the magnetic metals Cr, Fe and Co too low in energy beside many of their compounds, so one that has been made can seem unstable, most of all where that element is among its competing phases.", "r²SCAN can give a metal moments that are too large, or that the real one lacks, and can choose the wrong order."], "caution": "Some of these results are doubtful; see the notes after them.", "values": {"highest_mode_slope_cm-1_per_GPa": 3.5, "highest_mode_gruneisen_parameter": 1.78, "least_gruneisen_parameter_of_modes_from_50_cm-1": 1.5, "modes": [{"frequency_cm-1": 83, "symmetry": "A2″", "allowed_in": "infrared", "gruneisen_parameter": 3.3, "slope_cm-1_per_GPa": 1.8, "kinetic_energy_and_motion": "As 44%, Fe 36%, Ti 19%"}, {"frequency_cm-1": 143, "symmetry": "E′", "allowed_in": "Raman and infrared", "gruneisen_parameter": 1.6, "slope_cm-1_per_GPa": 1.5, "kinetic_energy_and_motion": "As 53%, Fe 26%, Ti 21%"}, {"frequency_cm-1": 159, "symmetry": "E″", "allowed_in": "Raman", "gruneisen_parameter": 2.5, "slope_cm-1_per_GPa": 2.6, "kinetic_energy_and_motion": "Fe 100%; stretches Fe–As"}, {"frequency_cm-1": 163, "symmetry": "E′", "allowed_in": "Raman and infrared", "gruneisen_parameter": 1.5, "slope_cm-1_per_GPa": 1.6, "kinetic_energy_and_motion": "As 53%, Fe 25%, Ti 22%"}, {"frequency_cm-1": 201, "symmetry": "A2′", "allowed_in": "neither Raman nor infrared", "gruneisen_parameter": 1.97, "slope_cm-1_per_GPa": 2.6, "kinetic_energy_and_motion": "Fe 96%; stretches Fe–As"}, {"frequency_cm-1": 203, "symmetry": "A1″", "allowed_in": "neither Raman nor infrared", "gruneisen_parameter": 1.64, "slope_cm-1_per_GPa": 2.2, "kinetic_energy_and_motion": "As 100%"}, {"frequency_cm-1": 224, "symmetry": "E″", "allowed_in": "Raman", "gruneisen_parameter": 2.24, "slope_cm-1_per_GPa": 3.3, "kinetic_energy_and_motion": "Ti 100%"}, {"frequency_cm-1": 225, "symmetry": "A1′", "allowed_in": "Raman", "gruneisen_parameter": 1.86, "slope_cm-1_per_GPa": 2.7, "kinetic_energy_and_motion": "Ti 99%"}, {"frequency_cm-1": 229, "symmetry": "E′", "allowed_in": "Raman and infrared", "gruneisen_parameter": 2.15, "slope_cm-1_per_GPa": 3.2, "kinetic_energy_and_motion": "Ti 53%, Fe 43%"}, {"frequency_cm-1": 248, "symmetry": "A2′", "allowed_in": "neither Raman nor infrared", "gruneisen_parameter": 1.83, "slope_cm-1_per_GPa": 3.0, "kinetic_energy_and_motion": "Ti 96%"}, {"frequency_cm-1": 274, "symmetry": "A1′", "allowed_in": "Raman", "gruneisen_parameter": 1.87, "slope_cm-1_per_GPa": 3.3, "kinetic_energy_and_motion": "Fe 99%; stretches Fe–As"}, {"frequency_cm-1": 276, "symmetry": "A2″", "allowed_in": "infrared", "gruneisen_parameter": 1.8, "slope_cm-1_per_GPa": 3.2, "kinetic_energy_and_motion": "As 67%, Fe 28%; stretches Fe–As"}, {"frequency_cm-1": 277, "symmetry": "E′", "allowed_in": "Raman and infrared", "gruneisen_parameter": 1.69, "slope_cm-1_per_GPa": 3.0, "kinetic_energy_and_motion": "As 61%, Fe 21%, Ti 17%; stretches Fe–As"}, {"frequency_cm-1": 285, "symmetry": "E′", "allowed_in": "Raman and infrared", "gruneisen_parameter": 1.91, "slope_cm-1_per_GPa": 3.5, "kinetic_energy_and_motion": "Ti 48%, As 44%"}, {"frequency_cm-1": 295, "symmetry": "A2″", "allowed_in": "infrared", "gruneisen_parameter": 1.92, "slope_cm-1_per_GPa": 3.7, "kinetic_energy_and_motion": "Ti 49%, As 47%"}, {"frequency_cm-1": 304, "symmetry": "E′", "allowed_in": "Raman and infrared", "gruneisen_parameter": 1.78, "slope_cm-1_per_GPa": 3.5, "kinetic_energy_and_motion": "Fe 45%, As 43%; stretches Fe–As"}], "bulk_modulus_GPa": 154, "percent_change_of_axes_for_1_percent_of_volume": {"a": 0.33, "c": 0.35}}, "structure": {"cell": {"a": 6.434, "c": 3.492}, "sites": [["Ti", "3f", 0.4066, 0, 0], ["Fe", "3g", 0.7438, 0, 0.5], ["As", "1a", 0, 0, 0], ["As", "2d", "1/3", "2/3", 0.5]], "relaxed_in": "r²SCAN", "starting_structure": "a calculated one from the Materials Project"}, "ground_state": {"method": "r²SCAN", "program": "dft", "energy_above_hull_meV_per_atom": 28, "magnetic_order": "antiferromagnetic"}, "notes_on_the_results": {"notes": ["If it's really a metal, free electrons largely hide the infrared lines.", "A separate calculation of its harmonic spectrum, by frozen waves, found no imaginary mode at its own wavevectors.", "The remaining notes are on the crystal's structure and ground state.", "A non-collinear magnetic order, of which none was calculated, is likely to be lower.", "In its magnetic order, a distortion shifts atoms by up to 0.02 Å, which is averaged out in the structure that is given."]}, "run_times": {"this_property": ["r²SCAN relaxation in a fixed cell, 6 runs (18 atoms, 360 k-points, spin-polarised): from 48 s (1 step) to 1.8 min (4 steps) on 16 vCPUs (AMD EPYC), summing to 7.4 min.", "r²SCAN finite-difference Γ-point phonons with their ground state, 3 runs (18 atoms, 360 k-points, spin-polarised): 69 min to 1.7 h each on 16 vCPUs (AMD EPYC), summing to 4.5 h.", "Together these used 75 vCPU-hours."]}}